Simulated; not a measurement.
{"formula": "Na2MoO4", "space_group": "Fd-3m", "property": "relaxed structure and ground state", "method": {"name": "PBE", "program": "dft", "in_general": "The crystal is relaxed with density functional theory in a plane-wave PAW code, using PBE, a GGA functional, with spin. DFT starts from a learned potential's guess (PET-MAD or PET-OMat) where that lies near the starting structure, and from the starting structure too where the guess goes far. A few collinear magnetic orders are tried wherever a moment survives, and the relaxation keeps the starting symmetry unless such an order lowers it. All this is at 0 K, for perfectly ordered crystals, without zero-point energy, spin–orbit coupling, a Hubbard U or long-range dispersion forces."}, "values": {"volume_Å3_per_atom": 13.99, "density_g_per_cm3": 3.49, "formation_energy_eV_per_atom": -2.08, "band_gap_eV": 4.36, "least_direct_gap_eV": 4.37, "magnetic_order": "none"}, "structure": {"origin_choice": 2, "cell": {"a": 9.218}, "sites": [["Na", "16c", 0, 0, 0], ["Mo", "8b", 0.375, 0.375, 0.375], ["O", "32e", 0.2632, 0.2632, 0.2632]], "relaxed_in": "PBE", "starting_structure": "a measured one from the Crystallography Open Database", "before_relaxation": {"space_group": "Fd-3m", "origin_choice": 2, "cell": {"a": 9.109}, "sites": [["Na", "16c", 0, 0, 0], ["Mo", "8b", 0.375, 0.375, 0.375], ["O", "32e", 0.2627, 0.2627, 0.2627]]}}, "measured": ["Measured at 298 K: a = 9.109 Å (Fortes, Acta Crystallographica E, 2015; COD 2240655). The relaxed volume is 3.6% larger. In the measured cell, the relaxed fractional coordinates put every atom within 0.01 Å of its measured place."], "notes_on_the_results": {"notes": ["Relaxed Na₂MoO₄: space group Fd-3m, 14 atoms in the primitive cell, 13.99 Å³ per atom, 3.49 g/cm³", "Neighbours: Na has 6 O at 2.43 Å [NaO₆ octahedron, angles 84 to 96°]. Mo has 4 O at 1.79 Å [MoO₄ tetrahedron]. O has 1 Mo at 1.79 Å and 3 Na at 2.43 Å. The shortest Na–Na distance is 3.26 Å, Na–Mo 3.82 Å and Mo–Mo 3.99 Å.", "Formation energy: −2.080 eV per atom, from bcc Na (space group Im-3m), bcc Mo (space group Im-3m) and O₂ molecules.", "Magnetism: no moments survive from a start with parallel spins.", "Band gap (PBE): 4.36 eV, indirect, from Γ to a point near k = (0.49, 0, 0). The least direct gap is 4.37 eV, at Γ. Here k is in the reciprocal axes of the conventional cell."]}, "run_times": {"this_calculation": ["PBE single point, 2 runs (14 atoms): 3 s (6×6×6 k-mesh) and 4 s (4×4×4 k-mesh, spin-polarised) on 4 vCPUs (AMD EPYC).", "PBE relaxation (14 atoms, 4×4×4 k-mesh, 6 steps): 5 s on 4 vCPUs (AMD EPYC).", "PBE single point with band energies, 2 runs (14 atoms, 4×4×4 k-mesh): 3 s (bands at 8 k-points) and 4 s (bands at 33 k-points) on 4 vCPUs (AMD EPYC).", "Together these used 76 vCPU-seconds."]}}